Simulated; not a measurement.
{"formula": "SnAsSe4", "space_group": "C2/m", "property": "Mössbauer parameters", "of": {"nucleus": "119Sn"}, "method": {"name": "r²SCAN+rVV10", "program": "dft", "known_error": "In our tests its isomer shifts missed 27 measured ones by 0.12 mm/s on average, and its splittings were typically a quarter off, and too large for tin(II)."}, "notes": ["The parameters are for atoms at rest. Velocities are for the γ ray of 23.87 keV. The splitting has the sign of eQVzz, for the excited level's tabulated quadrupole moment Q of −132 mb (Stone, IAEA, INDC(NDS)-0833, 2021).", "The isomer shift is against CaSnO₃ or SnO₂, from the density at the nucleus by a straight line that is fitted to the measured shifts of 27 sites. How well it ranks similar crystals hasn't been tested.", "Spin–orbit coupling is left out, which can move the gradients at and beside Sn. In our tests it moved some heavy elements' by next to nothing, and Bi's in Bi₂Se₃ by over half."], "values": {"sites": {"Sn": {"isomer_shift_mm_per_s": 1.37, "quadrupole_splitting_mm_per_s": -0.23, "Vzz_1e21_V_per_m2": 2.76, "asymmetry": 0.14, "Vzz_axis": "towards a neighbouring Se"}}}, "structure": {"cell": {"a": 13.783, "b": 3.708, "c": 6.508, "beta": 117.01}, "sites": [["Sn", "2a", 0, 0, 0], ["As", "2d", 0, 0.5, 0.5], ["Se", "4i", 0.1283, 0, 0.4645], ["Se", "4i", 0.3721, 0, 0.0494]], "relaxed_in": "r²SCAN+rVV10", "starting_structure": "a calculated one from the Alexandria database"}, "ground_state": {"method": "r²SCAN+rVV10", "program": "dft", "energy_above_hull_meV_per_atom": 83, "magnetic_order": "none"}, "notes_on_the_results": {"notes": ["By Löwdin's projections, Sn's valence shell holds 1.26 s and 2.11 p electrons, of which the p orbital along the axis of Vzz holds 0.70 electrons, and the two across it 0.71 each on average. These counts move charge from anions to cations, so they compare only between sites with like neighbours, and to about 0.03 electron. In our tests an imbalance of under 0.2 electron followed the gradient poorly. In a few test crystals an s electron was worth about +3.6 mm/s of shift, and a p electron −0.4."]}, "run_times": {"this_property": ["r²SCAN+rVV10 single point with electric field gradients, 2 runs (6 atoms): 27 s (1,296 k-points) and 43 s (3,024 k-points) on 16 vCPUs (Intel Xeon).", "r²SCAN+rVV10 single point (6 atoms, 648 k-points): 15 s on 16 vCPUs (Intel Xeon).", "Together these used 23 vCPU-minutes."]}}